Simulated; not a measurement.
{"title": "On β-Si₃N₄(0001) with 6.0 F and 6.0 NH per nm², GeCl₄ hands one Cl to one Si atom, and leaves with one of the surface's halogen atoms", "sort": "barrier of a ligand exchange", "process": "A model of a step in thermal atomic layer etching. Materials and reagents are varied systematically, so this pair needn't be a known or workable etch.", "equation": "F* + GeCl₄ → Cl* + GeFCl₃", "notation": "A star marks what is bound to the surface. Each gas is the one written molecule, though some would condense or form dimers, as those of Al and Ga do strongly.", "surface": "β-Si₃N₄(0001) with 6.0 F and 6.0 NH per nm². The reacting atom is one of the top Si atoms, chosen for its bonds to F. It starts with 3 N and 1 F as neighbours, of which 1 F is terminal. Only paths that hand the ligand to that atom were searched.", "series": [{"series": "On fluorides and fluorinated surfaces, GeCl₄ hands one Cl to a metal atom, and leaves with one of the surface's halogen atoms", "what_changes": "the surface", "here": "β-Si₃N₄(0001) with 6.0 F and 6.0 NH per nm²"}, {"series": "On β-Si₃N₄(0001) with 6.0 F and 6.0 NH per nm², a reagent hands one Cl to one Si atom, and leaves with one of the surface's halogen atoms", "what_changes": "the reagent", "here": "GeCl₄"}, {"series": "On β-Si₃N₄(0001) with 6.0 F and 6.0 NH per nm², MCl₄ hands one Cl to one Si atom, and leaves with one of the surface's halogen atoms", "what_changes": "the central atom M", "here": "Ge"}], "method": {"slab": "The slab was cut from the bulk crystal, with five atomic planes. Its lowest layers are held at the bulk's places, and their cut bonds are capped with H. Its top was annealed with the learned potential PET-MAD-S 1.6, and r²SCAN+rVV10 then chose among several forms. For this record DFT relaxed all but the 60 held atoms of the slab's 141 (Si₄₅N₆₀H₂₇F₉), in a periodic cell of 13.16 by 13.16 Å at 120° (1.50 nm²) that is 27.5 Å high.", "dft": "Plane-wave PAW DFT, with a cutoff of 570 eV (around which the plane waves fade out), the Γ point alone, Gaussian smearing of 0.02 eV and a dipole correction. Each gas is one molecule in a box, at the same cutoff. Structures were converged on r²SCAN+rVV10's own forces, to 0.03 eV/Å unless a doubt says otherwise, by our optimiser, in which a learned potential only chooses the next point. Each energy is then a single point with a search for lower electronic states, magnetic ones included. The values in HSE06-D3(BJ), rev-vdW-DF2, RPBE and ωB97M-V are such single points on r²SCAN+rVV10's structures, and not those methods' own minima or saddles. RPBE has no dispersion term, so can put a state that dispersion binds, as it does a large adsorbed molecule, far too high.", "search": "Paths were searched with the potential PET-MAD (PET-MAD-S 1.6, learned from r²SCAN without spin), with D3(BJ) added. From 4 choices of reacting atoms it relaxed 206 poses with the bonds half made, tried to climb from 18 of them to saddles, and drove the bonds from 20 other starts, and found 37 paths, repeats included. 3 of the lowest paths were then tried in DFT. The record gives one that runs downhill from the gas if there is one, and otherwise the lowest, preferring those without side reactions. Each saddle has a negative curvature in DFT, and was followed down on both sides. A lower path, or another reaction altogether, may exist. Any barrier between the gas and the path's start wasn't searched for in DFT. Where a path's products lie above its saddle, it was ranked mostly by their energy in the potential. The potential also searched for deeper bound states, from about 30 starts in which the ligand had already passed. By the potential, none was deep enough for its rise to the products to exceed the path's largest.", "clusters": "A value “on a cluster” is the slab's in ωB97M-V, plus the named method's less ωB97M-V's on H6Cl4FGeN3Si, which is cut from each structure around the reacting atoms, with H on its 5 cut bonds. A gas is its own cluster. Those runs are the DFT code's, all-electron and scalar-relativistic, with the functionals in x2c-TZVPPall with added diffuse functions, and with no counterpoise correction. CCSD(T) is on restricted Hartree–Fock orbitals, with a frozen core and frozen natural orbitals, in x2c-TZVPPall, and MP2 adds the step to x2c-QZVPPall with diffuse functions, without extrapolating. Whatever the cluster leaves out, such as most of a molecule's binding by dispersion, stays the hybrid's. As a test of the cut, the change from r²SCAN+rVV10 to ωB97M-V in the barrier differs by 0.03 eV between cluster and slab, or 1% of that value.", "zero_point_terms": "They are harmonic, from the vibrations of 11 atoms at and around the reacting bonds, with all the others held.", "warnings": "The optimiser's points go through the program's interface for dynamics, which can warn of a trajectory's energy whenever the search jumps to an unrelated structure. A real change of electronic state at a given structure shows against its single point, and is then listed as a doubt."}, "known_errors": ["This sort missed our check against the temperatures at which chlorosilanes begin to exchange Cl for F on fluoride powders, which tests only an order. Over 14 cases, the path's highest point over the free reagent in r²SCAN+rVV10 put 16 of 22 like pairs (73%) in the measured order, where the mark was 75% and chance gives 50%. No other reagent or sort of surface was tested. Si(CH₃)₄, which doesn't react, lay above SiCl₄ on 5 of the 5 fluorides that have both values, where the mark was 5 of 6. No single step's measured barrier was found.", "A search with twice the effort and another seed led DFT to a highest saddle or a product over 0.1 eV lower in 8 of 28 repeated cases (by up to 1.19 eV), and to another sort of outcome in 3. On bare oxides alone, it found a lower one in 4 of 7. A finer k-mesh changed 14 cases' energies by 0.003 eV on average (0.4% of their mean size), and by at most 0.01.", "Molecules and crystals passed our check of the changes between like cases, against measured or tabulated enthalpies, which include the vibrations that these energies lack. r²SCAN+rVV10's mean errors, with their shares of the enthalpies' mean size, were 0.17 eV (5%) for 19 sublimations of halides, 0.10 eV (9%) for 13 gaseous dimers and adducts, 0.31 eV (33%) for 9 gas reactions that each exchange two to four F for Cl (half of it from InF₃ alone) and 0.33 eV (35%) for 4 reactions that form gaseous acetylacetonates. In the first two groups its values mostly lie above the enthalpies. On r²SCAN+rVV10's structures the four shares were 4, 8, 50 and 52% in HSE06-D3(BJ); 11, 10, 39 and 46% in rev-vdW-DF2; 43, 42, 41 and 53% in RPBE; 4, 5, 35 and 24% in ωB97M-V.", "Energies are electronic ones, extrapolated to no smearing, with no zero-point, thermal or entropy terms and no spin–orbit coupling. They hold for this slab and coverage, and the slab's size wasn't varied for this case."], "reacting_bonds": {"site_and_mechanism": "Ge goes to a terminal F of the same Si atom", "bonds_to_form": ["Cl143–Si85", "Ge142–F133"], "bonds_to_break": ["Ge142–Cl143"], "bonds_free_to_break_or_stay": ["F133–Si85"]}, "outcome": "One saddle was found on the path.", "values": [{"quantity": "barrier", "definition": "The energy of the saddle less that of the path's start.", "eV": {"r²SCAN+rVV10": 2.5, "CCSD(T) on a cluster": 2.79, "HSE06-D3(BJ)": 2.58, "rev-vdW-DF2": 2.4, "RPBE": 2.92, "ωB97M-V": 2.58}, "agreement": "The slab's 4 methods with dispersion span 0.18 eV, or 7% of r²SCAN+rVV10's value.", "zero_point_term_to_add_eV": {"r²SCAN+rVV10": -0.02}}, {"quantity": "saddle's energy from the gas", "definition": "The energy of the saddle less that of the reactants apart. It's negative where the saddle lies below the gas's level.", "eV": {"r²SCAN+rVV10": 2.09, "CCSD(T) on a cluster": 2.37, "HSE06-D3(BJ)": 2.1, "rev-vdW-DF2": 2.06, "RPBE": 3.15, "ωB97M-V": 2.14}, "agreement": "The slab's 4 methods with dispersion agree on the sign, and span 0.08 eV, or 4% of r²SCAN+rVV10's value. RPBE, without dispersion, has the same sign as r²SCAN+rVV10.", "zero_point_term_to_add_eV": {"r²SCAN+rVV10": -0.01}}, {"quantity": "reverse barrier", "definition": "The energy of the saddle less that of the path's end.", "eV": {"r²SCAN+rVV10": 1.87, "CCSD(T) on a cluster": 2.14, "HSE06-D3(BJ)": 1.96, "rev-vdW-DF2": 1.74, "RPBE": 2.01, "ωB97M-V": 1.96}, "agreement": "The slab's 4 methods with dispersion span 0.22 eV, or 12% of r²SCAN+rVV10's value.", "zero_point_term_to_add_eV": {"r²SCAN+rVV10": -0.01}}, {"quantity": "largest rise", "definition": "Each method's own largest rise from one state to a later one, between the reactants and the products, among the states that it calculated. In r²SCAN+rVV10 it's from the path's start to the saddle.", "eV": {"r²SCAN+rVV10": 2.5, "CCSD(T) on a cluster": 2.79, "HSE06-D3(BJ)": 2.58, "rev-vdW-DF2": 2.4, "RPBE": 3.15, "ωB97M-V": 2.58}, "agreement": "The slab's 4 methods with dispersion span 0.18 eV, or 7% of r²SCAN+rVV10's value.", "zero_point_term_to_add_eV": {"r²SCAN+rVV10": -0.02}}, {"quantity": "adsorption energy", "definition": "The energy of the path's start less that of the reactants apart. It's negative where the gas binds, before it reacts. Only places near the reacting sites were searched.", "eV": {"r²SCAN+rVV10": -0.41, "CCSD(T) on a cluster": -0.42, "HSE06-D3(BJ)": -0.48, "rev-vdW-DF2": -0.33, "RPBE": 0.23, "ωB97M-V": -0.44}, "agreement": "The slab's 4 methods with dispersion agree on the sign, and span 0.15 eV, or 37% of r²SCAN+rVV10's value. RPBE, without dispersion, has the opposite sign to r²SCAN+rVV10.", "zero_point_term_to_add_eV": {"r²SCAN+rVV10": 0.01}}, {"quantity": "reaction energy", "definition": "The energy of the products apart less that of the reactants apart. It's negative where the step releases energy. The surface after was relaxed from this path's end, and may not be in its lowest form.", "eV": {"r²SCAN+rVV10": 0.73, "CCSD(T) on a cluster": 0.74, "HSE06-D3(BJ)": 0.66, "rev-vdW-DF2": 0.7, "RPBE": 0.79, "ωB97M-V": 0.7}, "agreement": "The slab's 4 methods with dispersion agree on the sign, and span 0.07 eV, or 10% of r²SCAN+rVV10's value. RPBE, without dispersion, has the same sign as r²SCAN+rVV10.", "zero_point_term_to_add_eV": {"r²SCAN+rVV10": -0.01}}, {"quantity": "reaction energy before anything leaves", "definition": "The energy of the path's end less that of the reactants apart.", "eV": {"r²SCAN+rVV10": 0.23, "CCSD(T) on a cluster": 0.23, "HSE06-D3(BJ)": 0.13, "rev-vdW-DF2": 0.33, "RPBE": 1.14, "ωB97M-V": 0.18}, "agreement": "The slab's 4 methods with dispersion agree on the sign, and span 0.20 eV, or 87% of r²SCAN+rVV10's value. RPBE, without dispersion, has the same sign as r²SCAN+rVV10.", "zero_point_term_to_add_eV": {"r²SCAN+rVV10": 0.01}}, {"quantity": "desorption energy of what leaves", "definition": "The energy of the products apart less that of the path's end. It includes the surface's relaxation afterwards, and no barrier to it was searched for.", "eV": {"r²SCAN+rVV10": 0.5, "CCSD(T) on a cluster": 0.51, "HSE06-D3(BJ)": 0.52, "rev-vdW-DF2": 0.38, "RPBE": -0.35, "ωB97M-V": 0.52}, "agreement": "The slab's 4 methods with dispersion agree on the sign, and span 0.14 eV, or 28% of r²SCAN+rVV10's value. RPBE, without dispersion, has the opposite sign to r²SCAN+rVV10.", "zero_point_term_to_add_eV": {"r²SCAN+rVV10": -0.02}}], "rate_constants": {"about": "log₁₀ of rates in s⁻¹ over one saddle at one site, by harmonic transition-state theory. Each takes its method's energies, and r²SCAN+rVV10's quantum vibrations of the atoms that the zero-point terms cover, with those under 50 cm⁻¹ raised to that. The spread is that of the methods with dispersion. It isn't the whole error, since tunnelling, other paths, anharmonic motion and the other atoms' entropy are left out. None is given where a barrier is too low for the theory, or from a molecule that the method binds by under 3kT. They haven't been checked against measurements, and aren't rates of growth or etching.", "tables": [{"of": "From the gas over the saddle. It's for a free site and an ideal gas at 1 Torr, and holds while adsorbed molecules mostly desorb again. None is given where they would mostly fill the site.", "rates": [{"celsius": 150, "log10_per_second": {"r²SCAN+rVV10": -24.7, "CCSD(T) on a cluster": -28.0, "HSE06-D3(BJ)": -24.8, "rev-vdW-DF2": -24.3, "RPBE": -37.3, "ωB97M-V": -25.2}, "spread_in_decades": 3.7}, {"celsius": 250, "log10_per_second": {"r²SCAN+rVV10": -19.8, "CCSD(T) on a cluster": -22.4, "HSE06-D3(BJ)": -19.8, "rev-vdW-DF2": -19.5, "RPBE": -30.0, "ωB97M-V": -20.2}, "spread_in_decades": 2.9}, {"celsius": 350, "log10_per_second": {"r²SCAN+rVV10": -16.4, "CCSD(T) on a cluster": -18.6, "HSE06-D3(BJ)": -16.5, "rev-vdW-DF2": -16.2, "RPBE": -25.0, "ωB97M-V": -16.8}, "spread_in_decades": 2.4}]}, {"of": "From the path's start over the saddle. The molecule can desorb instead, so this doesn't rank gases by how readily they react.", "rates": [{"celsius": 150, "log10_per_second": {"r²SCAN+rVV10": -17.8, "CCSD(T) on a cluster": -21.2, "HSE06-D3(BJ)": -18.7, "rev-vdW-DF2": -16.5, "RPBE": null, "ωB97M-V": -18.7}, "spread_in_decades": 4.7}, {"celsius": 250, "log10_per_second": {"r²SCAN+rVV10": -12.1, "CCSD(T) on a cluster": -14.9, "HSE06-D3(BJ)": -12.9, "rev-vdW-DF2": -11.1, "RPBE": null, "ωB97M-V": -12.8}, "spread_in_decades": 3.8}, {"celsius": 350, "log10_per_second": {"r²SCAN+rVV10": -8.3, "CCSD(T) on a cluster": -10.6, "HSE06-D3(BJ)": -8.9, "rev-vdW-DF2": -7.4, "RPBE": null, "ωB97M-V": -8.9}, "spread_in_decades": 3.2}]}, {"of": "Backwards from the path's end over the saddle. The molecule can desorb instead, so this doesn't rank gases by how readily they react.", "rates": [{"celsius": 150, "log10_per_second": {"r²SCAN+rVV10": -10.1, "CCSD(T) on a cluster": -13.4, "HSE06-D3(BJ)": -11.3, "rev-vdW-DF2": -8.5, "RPBE": null, "ωB97M-V": -11.2}, "spread_in_decades": 4.9}, {"celsius": 250, "log10_per_second": {"r²SCAN+rVV10": -5.9, "CCSD(T) on a cluster": -8.5, "HSE06-D3(BJ)": -6.8, "rev-vdW-DF2": -4.6, "RPBE": null, "ωB97M-V": -6.8}, "spread_in_decades": 3.9}, {"celsius": 350, "log10_per_second": {"r²SCAN+rVV10": -3.0, "CCSD(T) on a cluster": -5.2, "HSE06-D3(BJ)": -3.8, "rev-vdW-DF2": -1.9, "RPBE": null, "ωB97M-V": -3.7}, "spread_in_decades": 3.3}]}]}, "states": {"about": "All of these are r²SCAN+rVV10's, unless a key names another method. An atom's number is its place in the cell, and a bonded neighbour is any atom within about 1.3 times the sum of the covalent radii, which at a saddle can be a mere contact. Energies count from the surface before the step, with any arriving gas far away. An imaginary wavenumber is from DFT's curvature along a direction that the optimiser's model gave, so its size is a lower limit. Stiff vibrations are the harmonic ones above 1300 cm⁻¹, of the atoms around the reacting bonds alone. A slab's gap and edges are those of the whole thin slab at its k-points, surface states and underside included, so they aren't the material's own. Where a molecule has no bound empty level, its LUMO is a state of its box. The dipole is the whole cell's, and is positive where its positive end is on top.", "in_order": [{"state": "the surface before the step", "is": "a minimum", "lengths_Å": {"F133–Si85": 1.59}, "stiff_vibrations_per_cm": [3558], "bonded_neighbours_Å": {"Si85": "F133 1.59, N99 1.69, N94 1.71, N79 1.72", "F133": "Si85 1.59"}, "bader_charges_e": {"Si85": 3.27, "F133": -0.88}, "gap_eV": {"r²SCAN+rVV10": 4.66, "HSE06-D3(BJ)": 5.05}, "band_edges_from_the_vacuum_eV": {"r²SCAN+rVV10": {"highest_filled": -6.26, "lowest_empty": -1.6}, "HSE06-D3(BJ)": {"highest_filled": -6.92, "lowest_empty": -1.87}}, "dipole_e_Å": -0.94}, {"state": "the arriving gas", "is": "a molecule of GeCl₄", "lengths_Å": {"Ge142–Cl143": 2.11}, "bonded_neighbours_Å": {"Ge142": "Cl146 2.11, Cl144 2.11, Cl145 2.11, Cl143 2.11", "Cl143": "Ge142 2.11"}, "bader_charges_e": {"Ge142": 1.98, "Cl143": -0.49}, "homo_lumo_gap_eV": {"r²SCAN+rVV10": 5.29, "HSE06-D3(BJ)": 6.33}}, {"state": "the path's start", "is": "a minimum", "energy_eV": -0.41, "lengths_Å": {"Cl143–Si85": 4.38, "Ge142–F133": 3.13, "Ge142–Cl143": 2.11, "F133–Si85": 1.59}, "stiff_vibrations_per_cm": [3554], "bonded_neighbours_Å": {"Si85": "F133 1.59, N99 1.69, N94 1.71, N79 1.72", "F133": "Si85 1.59", "Ge142": "Cl143 2.11, Cl145 2.11, Cl146 2.12, Cl144 2.13", "Cl143": "Ge142 2.11"}, "bader_charges_e": {"Si85": 3.27, "F133": -0.89, "Ge142": 1.98, "Cl143": -0.48, "sum over the atoms from the gas": 0.02}, "gap_eV": {"r²SCAN+rVV10": 2.86, "HSE06-D3(BJ)": 3.92}, "dipole_e_Å": -0.92}, {"state": "the saddle", "is": "a saddle", "energy_eV": 2.09, "lengths_Å": {"Cl143–Si85": 2.36, "Ge142–F133": 1.91, "Ge142–Cl143": 2.3, "F133–Si85": 2.4}, "angles_deg": {"Ge142–Cl143–Si85": 102, "F133–Si85–Cl143": 64, "Cl143–Ge142–F133": 73, "Si85–F133–Ge142": 114}, "imaginary_wavenumber_per_cm": 133, "stiff_vibrations_per_cm": [3555], "bonded_neighbours_Å": {"Si85": "N99 1.69, N94 1.71, N79 1.73, Cl143 2.36", "F133": "Ge142 1.91", "Ge142": "F133 1.91, Cl144 2.13, Cl145 2.13, Cl146 2.18, Cl143 2.30", "Cl143": "Ge142 2.30, Si85 2.36"}, "bader_charges_e": {"Si85": 3.12, "F133": -0.78, "Ge142": 2.08, "Cl143": -0.59}, "gap_eV": {"r²SCAN+rVV10": 2.89, "HSE06-D3(BJ)": 3.92}, "dipole_e_Å": -1.3}, {"state": "the path's end", "is": "a minimum", "energy_eV": 0.23, "lengths_Å": {"Cl143–Si85": 2.06, "Ge142–F133": 1.72, "Ge142–Cl143": 3.78, "F133–Si85": 4.32}, "stiff_vibrations_per_cm": [3565], "bonded_neighbours_Å": {"Si85": "N99 1.69, N94 1.72, N79 1.73, Cl143 2.06", "F133": "Ge142 1.72", "Ge142": "F133 1.72, Cl145 2.10, Cl144 2.10, Cl146 2.10", "Cl143": "Si85 2.06"}, "bader_charges_e": {"Si85": 3.18, "F133": -0.72, "Ge142": 2.16, "Cl143": -0.79}, "gap_eV": {"r²SCAN+rVV10": 2.83, "HSE06-D3(BJ)": 3.87}, "dipole_e_Å": -0.74}, {"state": "the surface after the step", "is": "a minimum", "lengths_Å": {"Cl143–Si85": 2.07}, "stiff_vibrations_per_cm": [3560], "bonded_neighbours_Å": {"Si85": "N99 1.69, N94 1.72, N79 1.73, Cl143 2.07", "Cl143": "Si85 2.07"}, "bader_charges_e": {"Si85": 3.18, "Cl143": -0.79}, "gap_eV": {"r²SCAN+rVV10": 4.66, "HSE06-D3(BJ)": 5.05}, "band_edges_from_the_vacuum_eV": {"r²SCAN+rVV10": {"highest_filled": -6.3, "lowest_empty": -1.64}, "HSE06-D3(BJ)": {"highest_filled": -6.95, "lowest_empty": -1.9}}, "dipole_e_Å": -0.97}, {"state": "the leaving gas", "is": "a molecule of GeCl₃F", "lengths_Å": {"Ge142–F133": 1.71}, "bonded_neighbours_Å": {"F133": "Ge142 1.71", "Ge142": "F133 1.71, Cl146 2.10, Cl145 2.10, Cl144 2.10"}, "bader_charges_e": {"F133": -0.69, "Ge142": 2.17}, "homo_lumo_gap_eV": {"r²SCAN+rVV10": 5.62, "HSE06-D3(BJ)": 6.67}}]}, "structures": {"about": "Positions in Å of the reacting groups and the atoms that hold them, with the vacuum along +z. The minima and saddles are r²SCAN+rVV10's. The slab is periodic in its plane, so two bonded atoms may be printed a cell apart.", "the path's start": "N79 1.99 1.40 11.53; Si85 1.55 2.22 12.97; N94 2.19 3.80 13.13; N99 -0.14 2.36 12.94; F133 2.05 1.39 14.23; Ge142 2.79 1.06 17.25; Cl143 0.73 0.67 16.98; Cl144 3.94 -0.32 16.12; Cl145 3.28 3.03 16.67; Cl146 3.28 0.81 19.30", "the saddle": "N79 1.96 1.38 11.62; Si85 1.47 2.22 13.05; N94 2.21 3.75 13.21; N99 -0.19 2.47 12.88; F133 3.19 1.13 14.33; Ge142 2.89 1.15 16.22; Cl143 0.85 1.52 15.21; Cl144 3.58 -0.86 16.32; Cl145 4.35 2.69 16.40; Cl146 1.93 1.32 18.16", "the path's end": "N79 1.98 1.39 11.57; Si85 1.51 2.23 13.01; N94 2.19 3.80 13.11; N99 -0.17 2.39 12.93; F133 4.60 -0.10 14.93; Ge142 5.06 0.15 16.57; Cl143 1.92 1.35 14.83; Cl144 6.93 -0.78 16.79; Cl145 5.11 2.22 16.89; Cl146 3.58 -0.78 17.73"}, "notes_on_the_results": {"doubts": ["The crystal's own narrow channels run straight through the slab, to its held back. Its lowest empty level lies at its back."]}, "run_times": ["search for a molecule's low forms with the learned potential OrbMol-v2, 2 runs (5 atoms): 9 to 12 s each on 8 vCPUs (AMD EPYC).", "search for the step's paths with the learned potential PET-MAD and D3(BJ) (146 atoms): 5,025 s on 16 vCPUs (AMD EPYC).", "r²SCAN+rVV10 relaxation, with the learned potential PET-MAD choosing the steps, 6 runs (141 to 146 atoms): 53 to 220 s each on 16 vCPUs (AMD EPYC, Intel Xeon).", "r²SCAN+rVV10 single point, with a search for lower electronic states, 9 runs (141 to 146 atoms): 69 to 163 s each on 16 vCPUs (AMD EPYC, Intel Xeon).", "r²SCAN+rVV10 relaxation of a molecule in the DFT code, with the learned potential PET-MAD choosing the steps, 3 runs (5 atoms): 16 to 56 s each on 8 vCPUs (AMD EPYC, Intel Xeon).", "r²SCAN+rVV10 single point of a molecule in the DFT code, with a search for lower electronic states, 5 runs (5 atoms): 28 to 65 s each on 8 vCPUs (AMD EPYC, Intel Xeon).", "r²SCAN+rVV10 search for saddles and their ends in the DFT code, with the learned potential PET-MAD choosing the steps (146 atoms): 888 s on 16 vCPUs (AMD EPYC).", "rev-vdW-DF2 single point of a molecule in the DFT code, with a search for lower electronic states, 4 runs (5 atoms): 21 to 50 s each on 8 vCPUs (AMD EPYC, Intel Xeon).", "RPBE single point of a molecule in the DFT code, with a search for lower electronic states, 4 runs (5 atoms): 11 to 26 s each on 8 vCPUs (AMD EPYC, Intel Xeon).", "HSE06-D3(BJ) single point of a molecule in the DFT code, with a search for lower electronic states, 2 runs (5 atoms): 38 to 53 s each on 8 vCPUs (AMD EPYC, Intel Xeon).", "ωB97M-V single point of a molecule in the DFT code, with a search for lower electronic states, 2 runs (5 atoms): 128 to 137 s each on 8 vCPUs (AMD EPYC, Intel Xeon).", "rev-vdW-DF2 single point, with a search for lower electronic states, 2 runs (141 atoms): 42 to 78 s each on 16 vCPUs (AMD EPYC, Intel Xeon).", "RPBE single point, with a search for lower electronic states, 2 runs (141 atoms): 25 to 34 s each on 16 vCPUs (AMD EPYC).", "HSE06-D3(BJ) single point, with a search for lower electronic states, 2 runs (141 atoms): 13 to 18 s each on one H200.", "ωB97M-V single point, with a search for lower electronic states, 2 runs (141 atoms): 26 to 32 s each on one H200.", "rev-vdW-DF2 single points on 4 structures in the DFT code, with a search for lower electronic states (146 atoms): 264 s on 16 vCPUs (Intel Xeon).", "RPBE single points on 4 structures in the DFT code, with a search for lower electronic states (146 atoms): 196 s on 16 vCPUs (Intel Xeon 6975P-C).", "HSE06-D3(BJ) single points on 4 structures in the DFT code, with a search for lower electronic states (146 atoms): 92 s on one H100.", "ωB97M-V single points on 4 structures in the DFT code, with a search for lower electronic states (146 atoms): 142 s on one H100.", "r²SCAN+rVV10 force constants by finite differences in the DFT code, 5 runs (141 to 146 atoms): 315 to 1,163 s each on 16 vCPUs (AMD EPYC, Intel Xeon).", "r²SCAN+rVV10 force constants by finite differences in the DFT code, 2 runs (5 atoms): 102 to 282 s each on 8 vCPUs (AMD EPYC, Intel Xeon).", "search for bound states with the learned potential PET-MAD and D3(BJ) (146 atoms): 396 s on 16 vCPUs (Intel Xeon).", "search for low forms with the learned potential PET-MAD and D3(BJ) (141 atoms): 1,810 s on 16 vCPUs (AMD EPYC).", "r²SCAN+rVV10 relaxation of a molecule in the DFT code, with the learned potential OrbMol-v2 choosing the steps, 2 runs (5 atoms): 15 to 29 s each on 16 vCPUs (AMD EPYC).", "HSE06-D3(BJ) single point of a molecule in the DFT code, with a search for lower electronic states, 2 runs (5 atoms): 8 to 9 s each on one H200.", "ωB97M-V single point of a molecule in the DFT code, with a search for lower electronic states, 2 runs (5 atoms): 12 to 21 s each on one H200.", "single points of a molecule or a capped cluster in HSE06-D3(BJ), ωB97M-V, r²SCAN+rVV10, in a triple-zeta basis, in the DFT code, 7 runs (5 to 16 atoms): 5 to 21 s each on 8 vCPUs (AMD EPYC, Intel Xeon).", "CCSD(T) of a molecule or a capped cluster in a triple-zeta basis, with MP2 in a quadruple-zeta one, in the DFT code, 2 runs (11 atoms): 26 to 45 s each on 8 vCPUs (AMD EPYC).", "CCSD(T) of a molecule or a capped cluster in a triple-zeta basis, with MP2 in a quadruple-zeta one, in the DFT code, 2 runs (5 atoms): 33 to 35 s each on 16 vCPUs (Intel Xeon).", "CCSD(T) of a molecule or a capped cluster in a triple-zeta basis, with MP2 in a quadruple-zeta one, in the DFT code, 3 runs (16 atoms): 45 to 101 s each on 32 vCPUs (AMD EPYC, Intel Xeon)."]}